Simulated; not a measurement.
{"film": "amorphous In–Ga–Zn oxide (In:Ga:Zn = 10:1:1)", "defect": "none", "method": "Plane-wave PAW DFT in VASP 6.6.1, with the potentials In_d, Ga_d_GW, Zn, O and H, at 450 eV, in a periodic amorphous cell of about 72 metal atoms, made self-consistent at the one k-point (¼, ¼, ¼). Each run begins with a rough one in PBEsol, which in a charged cell gives a BRMIX warning, as it starts from neutral atoms. Every run is a single point at a structure that r²SCAN relaxed in our DFT code, in a cell that a learned potential had quenched. r²SCAN and LAK are meta-GGAs, and HSE06 is a screened hybrid. A shift is a core electron's binding energy, as XPS sees it, less its element's mean in the perfect cell. An initial-state shift has no hole, and is that of the depth of r²SCAN's 1s level, for the metals too. A shift with the hole comes from the cost in total energy of taking an electron from one atom's O 1s, In 3d, Ga 2p or Zn 2p shell and out of the cell, while the valence electrons relax, without spin, and the atoms and the other core electrons are held. That cost less the 1s level's depth is set against its mean over eight O, or two atoms of that metal, drawn at random from the perfect cell, and the difference is added to the initial-state shift. So a cell's drawn atoms of one element have the same mean shift in every method, and the methods' agreement on the metals is partly by construction. The crystals were relaxed in r²SCAN in VASP, and then run likewise. In, Ga and Zn count as bonded to O within 2.65, 2.35 and 2.5 Å, and to H within 2.45, 2.2 and 2.25, and H to O within 1.3.", "film's_making": "The film is modelled by 7 cubic, periodic and stoichiometric cells of 177 atoms, with no surface and no hydrogen of their own. A learned potential cooled each from a melt, at 30 K/ps from 1,900 to 700 K, at no pressure. Most compositions were cooled more slowly, but those like this one then tend to crystallise. 1 more of this film's cells was dropped for beginning to crystallise. r²SCAN relaxed the cells to zero pressure, though a cube keeps a shear stress of about 1 GPa, and aged them: it put a vacancy (neutral, and +2) or a proton at each O, or a hydride beside each metal atom, relaxed, undid that and relaxed again, and kept any form that was over 0.04 eV lower with no O–O or metal–metal bond. A wider search can still find lower ones. A sputtered or ALD film isn't made so, and its structure may differ.", "known_errors": "An initial-state shift can have the wrong sign beside a defect: in our first 450 or so defects, r²SCAN's hole added 0.4 to 1.0 eV at a hydroxyl, and took 0.3 to 1.0 eV from a metal with trapped electrons, 0.2 ± 0.1 from a hydride's metal and 0.1 ± 0.2 from an O beside a vacancy. Beside a charged defect that was alone, with no free carriers, the shifts would be roughly 0.2 eV higher for each positive charge and lower for each negative one, which can be 100% of them, and that isn't added. The few drawn atoms leave the zero of the shifts with a hole unsure by about 0.04 eV, or 8% of a shift of 0.5 eV. In five defects' cells, a cutoff of 600 eV or four k-points moved r²SCAN's shifts by at most 0.01 eV, or 2% of their mean size. Between gases, such shifts were within about 5% of those of PySCF with all electrons, though each metal had only two or three gases. No larger cell was tried, and no second code has repeated a film.", "lab_check": "Against hydroxyls' measured O 1s shifts in eight crystalline hydroxides and oxyhydroxides, r²SCAN's were 14% (0.16 eV) off on average, mostly too small, which passes our bar of 25%. LAK's and HSE06's were 12% off. In amorphous InGaZnO₄, ZnGa₂O₄ and ZnAl₂O₄, seven separations of O 1s from a metal's line, less the same in that metal's own oxide, were 92% (0.23 eV) off in r²SCAN, which misses that bar, though the sources themselves scatter by 0.1 to 0.3 eV. The shifts of metal–metal bonds in GaSe and InSe had the right sign and were 33% too small, but are too few for a test. No shift at a vacancy or a hydride was checked.", "series": "XPS shifts: perfect cells of amorphous In–Ga–Zn oxide (In:Ga:Zn = 10:1:1)", "cell": {"name": "cell 4", "atoms": "In60 Ga6 Zn6 O105", "side_Å": 13.36, "film's_density_g/cm³": 6.57}, "atoms": [{"line": "In 3d of atom 50", "neighbours": "O at 2.10, 2.13, 2.21, 2.23, 2.24 and 2.27 Å; nearest metal In at 3.19 Å", "initial-state_shift_in_r²SCAN_eV": -0.12, "shift_with_the_hole_eV": {"r²SCAN": -0.13, "LAK": -0.11, "HSE06": -0.15}}, {"line": "In 3d of atom 57", "neighbours": "O at 2.08, 2.09, 2.09, 2.16 and 2.23 Å; nearest metal In at 3.14 Å", "initial-state_shift_in_r²SCAN_eV": -0.11, "shift_with_the_hole_eV": {"r²SCAN": -0.1, "LAK": -0.12, "HSE06": -0.08}}, {"line": "Ga 2p of atom 62", "neighbours": "O at 1.85, 1.87, 1.88, 2.01 and 2.09 Å; nearest metal In at 3.21 Å", "initial-state_shift_in_r²SCAN_eV": 0.05, "shift_with_the_hole_eV": {"r²SCAN": 0.04, "LAK": 0.06, "HSE06": 0.03}}, {"line": "Ga 2p of atom 65", "neighbours": "O at 1.83, 1.84, 1.85 and 1.88 Å; nearest metal In at 3.20 Å", "initial-state_shift_in_r²SCAN_eV": 0.31, "shift_with_the_hole_eV": {"r²SCAN": 0.32, "LAK": 0.3, "HSE06": 0.33}}, {"line": "Zn 2p of atom 67", "neighbours": "O at 1.91, 1.92, 2.01 and 2.04 Å; nearest metal In at 3.06 Å", "initial-state_shift_in_r²SCAN_eV": 0.0, "shift_with_the_hole_eV": {"r²SCAN": -0.03, "LAK": -0.04, "HSE06": -0.03}}, {"line": "Zn 2p of atom 70", "neighbours": "O at 1.99, 2.02, 2.06, 2.08 and 2.09 Å; nearest metal In at 2.92 Å", "initial-state_shift_in_r²SCAN_eV": -0.2, "shift_with_the_hole_eV": {"r²SCAN": -0.18, "LAK": -0.16, "HSE06": -0.18}}, {"line": "O 1s of atom 77", "neighbours_(and_how_many_O_each_metal_has)": "In at 2.04 Å (5 O), In at 2.08 Å (6 O), In at 2.09 Å (5 O)", "initial-state_shift_in_r²SCAN_eV": -0.35, "shift_with_the_hole_eV": {"r²SCAN": -0.24, "LAK": -0.27, "HSE06": -0.24}}, {"line": "O 1s of atom 78", "neighbours_(and_how_many_O_each_metal_has)": "In at 2.17 Å (6 O), In at 2.23 Å (5 O), In at 2.23 Å (5 O), In at 2.27 Å (6 O)", "initial-state_shift_in_r²SCAN_eV": -0.4, "shift_with_the_hole_eV": {"r²SCAN": -0.46, "LAK": -0.48, "HSE06": -0.46}}, {"line": "O 1s of atom 80", "neighbours_(and_how_many_O_each_metal_has)": "In at 2.11 Å (5 O), In at 2.15 Å (5 O), In at 2.18 Å (6 O), In at 2.35 Å (6 O)", "initial-state_shift_in_r²SCAN_eV": -0.4, "shift_with_the_hole_eV": {"r²SCAN": -0.38, "LAK": -0.4, "HSE06": -0.38}}, {"line": "O 1s of atom 83", "neighbours_(and_how_many_O_each_metal_has)": "In at 2.08 Å (6 O), In at 2.12 Å (5 O), In at 2.17 Å (5 O)", "initial-state_shift_in_r²SCAN_eV": -0.46, "shift_with_the_hole_eV": {"r²SCAN": -0.51, "LAK": -0.51, "HSE06": -0.51}}, {"line": "O 1s of atom 94", "neighbours_(and_how_many_O_each_metal_has)": "Ga at 1.88 Å (4 O), In at 2.05 Å (5 O), Zn at 2.18 Å (5 O), In at 2.22 Å (6 O)", "initial-state_shift_in_r²SCAN_eV": -0.12, "shift_with_the_hole_eV": {"r²SCAN": 0.16, "LAK": 0.15, "HSE06": 0.16}}, {"line": "O 1s of atom 115", "neighbours_(and_how_many_O_each_metal_has)": "In at 2.11 Å (5 O), In at 2.25 Å (6 O), In at 2.25 Å (5 O), In at 2.30 Å (5 O)", "initial-state_shift_in_r²SCAN_eV": 0.42, "shift_with_the_hole_eV": {"r²SCAN": 0.32, "LAK": 0.32, "HSE06": 0.34}}, {"line": "O 1s of atom 137", "neighbours_(and_how_many_O_each_metal_has)": "Ga at 1.88 Å (4 O), In at 2.14 Å (5 O), In at 2.40 Å (6 O)", "initial-state_shift_in_r²SCAN_eV": 0.11, "shift_with_the_hole_eV": {"r²SCAN": 0.15, "LAK": 0.16, "HSE06": 0.14}}, {"line": "O 1s of atom 155", "neighbours_(and_how_many_O_each_metal_has)": "In at 2.19 Å (6 O), In at 2.20 Å (5 O), In at 2.25 Å (6 O)", "initial-state_shift_in_r²SCAN_eV": 0.0, "shift_with_the_hole_eV": {"r²SCAN": -0.22, "LAK": -0.17, "HSE06": -0.24}}], "initial-state_shifts_of_all_its_atoms_in_r²SCAN_eV": {"In": {"atoms": 60, "standard_deviation": 0.22, "least": -0.48, "most": 0.55, "mean_by_neighbours,_where_three_or_more_have_them": {"the 28 with 5 O": 0.04, "the 29 with 6 O": -0.05}}, "Ga": {"atoms": 6, "standard_deviation": 0.17, "least": -0.19, "most": 0.31, "mean_by_neighbours,_where_three_or_more_have_them": {"the 5 with 4 O": -0.01}}, "Zn": {"atoms": 6, "standard_deviation": 0.19, "least": -0.27, "most": 0.28, "mean_by_neighbours,_where_three_or_more_have_them": {"the 4 with 4 O": 0.03}}, "O": {"atoms": 105, "standard_deviation": 0.28, "least": -0.62, "most": 0.85, "mean_by_neighbours,_where_three_or_more_have_them": {"the 13 with In2Ga": -0.02, "the 3 with In2GaZn": 0.23, "the 3 with In2Zn": -0.4, "the 21 with In3": -0.24, "the 5 with In3Ga": 0.11, "the 16 with In3Zn": 0.18, "the 40 with In4": 0.05}}}, "mean_binding_energy_of_O_1s_less_a_metal_line's,_less_the_same_in_its_crystalline_oxide_eV": {"In 3d, against In₂O₃": {"r²SCAN": -0.16, "LAK": -0.15, "HSE06": -0.18}, "Ga 2p, against β-Ga₂O₃": {"r²SCAN": -0.4, "LAK": -0.38, "HSE06": -0.39}, "Zn 2p, against ZnO": {"r²SCAN": -0.61, "LAK": -0.58, "HSE06": -0.55}}, "mean_seconds_for_one_hole_on_16_vCPUs,_with_the_last_two_starting_from_r²SCAN's_orbitals": {"the start in PBEsol": 264, "r²SCAN": 400, "LAK": 472, "HSE06": 2648}, "run_times": ["r²SCAN ground state, with core levels and field gradients, in VASP (177 atoms): 661 s on 16 vCPUs (Intel Xeon).", "single points with a core hole in r²SCAN, then LAK, then HSE06, in VASP, 14 runs (177 atoms): 2,595 to 5,268 s each on 16 vCPUs (AMD EPYC, Intel Xeon).", "LAK ground state, with core levels and field gradients, in VASP (177 atoms): 1,038 s on 16 vCPUs (AMD EPYC).", "HSE06 ground state, with core levels and field gradients, in VASP (177 atoms): 3,373 s on 16 vCPUs (AMD EPYC)."]}